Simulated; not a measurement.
{"formula": "KPdPS4", "space_group": "P4_2/mnm", "property": "relaxed structure and formation energy", "method": {"name": "r²SCAN+rVV10", "program": "dft", "known_error": "On compounds with a large volume per atom in our tests, it missed measured formation enthalpies by 0.06 eV per atom and volumes by 1.7% on average. Its competing phases and elements may have used one too. Put on one zero, their energies agreed within 0.13 meV per atom in nine of ten, but about one magnetic run in fifty ended in another state."}, "notes": ["A learned potential took the relaxation's first steps, and DFT finished it. No distortion of lower symmetry was looked for, except any that an order of spins or orbitals brings, so the crystal may be unstable against one.", "The hull is built from a list of measured and predicted phases of these elements, in the same method. Most of those were relaxed by a learned potential and then loosely by DFT, which in a few left the potential's cell as it was.", "In our tests the cohesive energies of 22 transition metals missed by 0.4 eV per atom on average, and a compound carries its elements' errors in proportion.", "A label such as Pd1 counts that element's sites, in the structure's order.", "A real form can lie above another if it is made at high pressure or temperature. DFT can also misrank two forms, as r²SCAN puts rutile above anatase, and hcp Co above bcc.", "The gap in r²SCAN+rVV10 is typically 20 to 30% too narrow, by our tests."], "values": {"formation_energy_eV_per_atom": -0.717, "energy_above_hull_meV_per_atom": 8, "cohesive_energy_eV_per_atom": 3.75, "band_gap_eV": 1.65, "gap_is_direct": true, "least_direct_gap_eV": 1.65, "density_g_per_cm3": 2.65, "volume_Å3_per_atom": 27.24, "magnetic_order": "none", "dimensions_of_bonding": 3, "is_polar": false, "nearest_neighbours_Å": {"P–S": 2.04, "Pd–S": 2.33, "K–S": 3.25}, "neighbours": {"K": "8 S (4 at 3.25 and 4 at 3.45 Å)", "Pd1": "4 S at 2.34 Å [PdS₄ square, angles 85 to 95°]", "Pd2": "4 S at 2.33 Å [PdS₄ square, angles 85 to 95°]", "P": "4 S (2 at 2.04 and 2 at 2.05 Å)", "S1": "1 P at 2.05 Å, 1 Pd at 2.33 Å (P–S–Pd 88°) and 2 K at 3.25 Å", "S2": "1 P at 2.04 Å, 1 Pd at 2.34 Å (P–S–Pd 87°) and 2 K at 3.45 Å"}, "lowest_mixture_of_other_formulas": [{"formula": "K2PdP2S6", "space_group": "Pnma", "share_of_atoms": 0.786, "formation_energy_eV_per_atom": -0.808, "structure_is_from": "the Materials Project"}, {"formula": "PdS2", "space_group": "Pbca", "share_of_atoms": 0.214, "formation_energy_eV_per_atom": -0.343, "structure_is_from": "the Materials Project"}], "energy_above_that_mixture_meV_per_atom": -9}, "structure": {"cell": {"a": 8.573, "c": 10.378}, "sites": [["K", "4d", 0, 0.5, 0.25], ["Pd", "2a", 0, 0, 0], ["Pd", "2b", 0, 0, 0.5], ["P", "4f", 0.2492, 0.2492, 0], ["S", "8i", 0.2288, 0.4873, 0], ["S", "8j", 0.1426, 0.1426, 0.1524]], "relaxed_in": "r²SCAN+rVV10", "before_relaxation": {"source": "a calculated one from the Materials Project", "space_group": "P4_2/mnm", "cell": {"a": 8.761, "c": 10.74}, "sites": [["K", "4d", 0, 0.5, 0.25], ["Pd", "2a", 0, 0, 0], ["Pd", "2b", 0, 0, 0.5], ["P", "4f", 0.2489, 0.2489, 0], ["S", "8i", 0.2324, 0.483, 0], ["S", "8j", 0.1425, 0.1425, 0.1464]]}}, "notes_on_the_results": {"notes": ["Through its 4 S, each Pd shares edges with 2 P. Through its 4 S, P shares edges with 2 Pd. That count leaves out K.", "The formation energy is relative to bcc K, fcc Pd (ferromagnetic in r²SCAN+rVV10, unlike the real metal; the moments lower that metal by about 10 meV per Pd atom), black P (measured enthalpies usually start from red P or else from white P, which lies higher) and orthorhombic S₈.", "The crystal lies 8 meV per atom above another structure of this formula, one from OQMD in space group I4/mcm. That structure has a formation energy of −0.726 eV per atom and 26.4 Å³ per atom, and is listed with 14 atoms in its primitive cell. On its own mesh of k-points, that structure's gap is 1.6 eV in r²SCAN+rVV10.", "The relaxed crystal is itself among the listed phases, one from the Materials Project, and the Materials Project or the COD lists a sample in its space group.", "No moments survive from a start with parallel spins.", "The band gap is direct, at Γ. The valence bands are as high at M, to within 0.01 eV."]}, "run_times": {"relaxation_and_ground_state": ["r²SCAN+rVV10 single point, 2 runs (28 atoms): 10 s (54 k-points) and 11 s (3×3×3 k-mesh, spin-polarised) on 16 vCPUs (AMD EPYC).", "r²SCAN+rVV10 relaxation (28 atoms, 3×3×3 k-mesh, 5 steps): 14 s on 16 vCPUs (AMD EPYC).", "r²SCAN+rVV10 single point with band energies, 2 runs (28 atoms, 3×3×3 k-mesh): 11 s (bands at 16 k-points) and 13 s (bands at 10 k-points) on 16 vCPUs (AMD EPYC).", "Together these used 16 vCPU-minutes."]}}